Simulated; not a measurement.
{"formula": "Y6Bi3As2Te", "space_group": "C2/m", "property": "electric field gradients and quadrupole couplings", "method": {"name": "r²SCAN+rVV10", "program": "dft", "known_error": "In our tests on 74 crystals, 83 quadrupole couplings of various elements lay typically 10% from the measured ones, and within 25% four times in five, though small ones can be far off."}, "notes": ["The gradients are for atoms at rest. Vzz is the tensor's principal value of largest size. A coupling is the size of eQVzz/h, for the isotope's tabulated quadrupole moment Q (Stone, IAEA, INDC(NDS)-0833, 2021, and for Bi arXiv:2503.19488). A site's number counts its element's sites in the structure's order. The gradients are calculated with harder PAW data than usual, which can change the gradients at elements other than Bi by about a tenth.", "Spin–orbit coupling is left out, which can move the gradients at and beside Bi and Te. In our tests it moved some heavy elements' by next to nothing, and Bi's in Bi₂Se₃ by over half."], "caution": "Some of these results are doubtful; see the notes after them.", "structure": {"cell": {"a": 18.825, "b": 4.302, "c": 8.656, "beta": 103.34}, "sites": [["Y", "4i", 0.1714, 0, 0.6024], ["Y", "4i", 0.1725, 0, 0.0721], ["Y", "4i", 0.491, 0, 0.2419], ["Bi", "2a", 0, 0, 0], ["Bi", "4i", 0.3381, 0, 0.6673], ["As", "4i", 0.332, 0, 0.1656], ["Te", "2c", 0, 0, 0.5]], "relaxed_in": "r²SCAN+rVV10", "starting_structure": "a calculated one from the Alexandria database"}, "values": {"sites": {"Y1": {"Vzz_1e21_V_per_m2": 2.02, "asymmetry": 0.01}, "Y2": {"Vzz_1e21_V_per_m2": -0.31, "asymmetry": 0.83}, "Y3": {"Vzz_1e21_V_per_m2": -1.96, "asymmetry": 0.2}, "Bi1": {"Vzz_1e21_V_per_m2": 8.84, "asymmetry": 0.58, "Vzz_axis": "towards a neighbouring Y", "isotope": "209Bi", "quadrupole_coupling_size_MHz": 90.2, "highest_NQR_line_MHz": 14.6}, "Bi2": {"Vzz_1e21_V_per_m2": -5.12, "asymmetry": 0.46, "Vzz_axis": "at 19° to its shortest bond (to Y)", "isotope": "209Bi", "quadrupole_coupling_size_MHz": 52.3, "highest_NQR_line_MHz": 8.56}, "As": {"Vzz_1e21_V_per_m2": -1.47, "asymmetry": 0.46, "isotope": "75As", "quadrupole_coupling_size_MHz": 11.1, "highest_NQR_line_MHz": 5.74}, "Te": {"Vzz_1e21_V_per_m2": -3.79, "asymmetry": 0.7}}}, "ground_state": {"method": "r²SCAN+rVV10", "program": "dft", "energy_above_hull_meV_per_atom": 35, "magnetic_order": "none"}, "notes_on_the_results": {"notes": ["By Löwdin's projections, Bi1's p orbital along the axis of Vzz holds 1.31 electrons, and the two across it 1.32 each on average; Bi2's p orbital along the axis of Vzz holds 1.33 electrons, and the two across it 1.32 each on average. These counts move charge from anions to cations, so they compare only between sites with like neighbours, and to about 0.03 electron. In our tests an imbalance of under 0.2 electron followed the gradient poorly.", "At Y1, Y2, Y3, As and Te, a coarser mesh of k-points may change the gradient by up to a quarter, or by 0.04 × 10²¹ V/m² where it is small.", "Where the asymmetry is near 1, Vzz's sign and axis say little."]}, "run_times": {"this_property": ["r²SCAN+rVV10 single point with electric field gradients, 2 runs (12 atoms, 800 eV cutoff): 36 s (288 k-points) and 76 s (600 k-points) on 16 vCPUs (AMD EPYC).", "r²SCAN+rVV10 single point (12 atoms, 288 k-points): 36 s on 16 vCPUs (AMD EPYC).", "Together these used 39 vCPU-minutes."]}}